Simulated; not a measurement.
{"series": "Core levels after adsorption of compounds of Ti on bare GaAs(110)", "what_changes": "the ligands", "about": "These values are gathered from the members' own records, and the series may have further members that aren't given here. A pair of members is compared in the methods that have both. The methods disagree on it if two put it in opposite orders, each by more than any stated margin, and it's otherwise too close to tell if one is within that margin. Signs are counted likewise. A percentage is null where the mean size is within the margin. Agreement between methods doesn't show that they're right.", "quantities": [{"quantity": "Ti 2p3/2 binding energy from the clean face's vacuum level, in eV", "methods_and_checks": ["Plane-wave PAW DFT in VASP 6.6.1, as the difference of total energies with and without a core hole, corrected on a surface for the hole's periodic images. Each functional takes the same structure, which r²SCAN+rVV10 in our DFT code relaxed, mostly from a learned potential's proposal. Each element's binding energies are tied to one measured line, so the functionals' agreement on their size shows little, and it's their changes between members that test them. The runs have a frozen core, and on our test molecules r²SCAN's 2p shifts of Al, Si, P and S were on average 6 to 7% larger than all-electron PySCF's, by up to 0.6 eV, and some metals' were off by as large a share or more. A small shift whose initial- and final-state parts nearly cancel can be off by a larger one. A member with unlike atoms of an element gives the sort that its note names. Unless the quantity names an element, that atom can be of another element from one member to the next, as the one that binds comes first. Outside metals each face has its own zero, its vacuum level, so a change of binding energy between faces includes that of their potentials, and spectra wouldn't show it as it stands. Members can differ in their site and coverage, and their own records have the known errors."], "members": [{"member": "TiCl4", "note": "2p3/2 of Ti in TiCl4, bonded to 4 Cl, and to As of the surface; its own record has a doubt; its sort is unchecked against measurements. Its energy was slow to settle, probably as electrons drifted into a level that the hole pulls down, so every functional's value may include some or all of that transfer.", "r²SCAN": 461.2, "HSE06": 461.17, "PBEsol": 460.81}, {"member": "Ti(NMe2)4", "note": "2p3/2 of Ti in Ti(NMe2)4, bonded to 4 N, and to As of the surface; its own record has a doubt; its sort is unchecked against measurements. Its energy was slow to settle, probably as electrons drifted into a level that the hole pulls down, so every functional's value may include some or all of that transfer.", "HSE06": 461.15, "PBEsol": 460.79}]}, {"quantity": "shift of the named atom's line from the free molecule's, in eV", "methods_and_checks": ["Plane-wave PAW DFT in VASP 6.6.1, as the difference of total energies with and without a core hole, corrected on a surface for the hole's periodic images. Each functional takes the same structure, which r²SCAN+rVV10 in our DFT code relaxed, mostly from a learned potential's proposal. Each element's binding energies are tied to one measured line, so the functionals' agreement on their size shows little, and it's their changes between members that test them. The runs have a frozen core, and on our test molecules r²SCAN's 2p shifts of Al, Si, P and S were on average 6 to 7% larger than all-electron PySCF's, by up to 0.6 eV, and some metals' were off by as large a share or more. A small shift whose initial- and final-state parts nearly cancel can be off by a larger one. A member with unlike atoms of an element gives the sort that its note names. Unless the quantity names an element, that atom can be of another element from one member to the next, as the one that binds comes first. Outside metals each face has its own zero, its vacuum level, so a change of binding energy between faces includes that of their potentials, and spectra wouldn't show it as it stands. Members can differ in their site and coverage, and their own records have the known errors."], "members": [{"member": "TiCl4", "note": "2p3/2 of Ti in TiCl4, bonded to 4 Cl, and to As of the surface; counted from free TiCl4's Ti bonded to 4 Cl; its own record has a doubt; its sort is unchecked against measurements. Its energy was slow to settle, probably as electrons drifted into a level that the hole pulls down, so every functional's value may include some or all of that transfer.", "r²SCAN": -3.76, "HSE06": -3.79, "PBEsol": -3.74}, {"member": "Ti(NMe2)4", "note": "2p3/2 of Ti in Ti(NMe2)4, bonded to 4 N, and to As of the surface; counted from free Ti(NMe2)4's Ti bonded to 4 N; its own record has a doubt; its sort is unchecked against measurements. Its energy was slow to settle, probably as electrons drifted into a level that the hole pulls down, so every functional's value may include some or all of that transfer.", "HSE06": 0.59, "PBEsol": 0.48}]}, {"quantity": "shift from the substrate's own line, of a surface atom that the species has changed, in eV", "methods_and_checks": ["Plane-wave PAW DFT in VASP 6.6.1, as the difference of total energies with and without a core hole, corrected on a surface for the hole's periodic images. Each functional takes the same structure, which r²SCAN+rVV10 in our DFT code relaxed, mostly from a learned potential's proposal. Each element's binding energies are tied to one measured line, so the functionals' agreement on their size shows little, and it's their changes between members that test them. The runs have a frozen core, and on our test molecules r²SCAN's 2p shifts of Al, Si, P and S were on average 6 to 7% larger than all-electron PySCF's, by up to 0.6 eV, and some metals' were off by as large a share or more. A small shift whose initial- and final-state parts nearly cancel can be off by a larger one. A member with unlike atoms of an element gives the sort that its note names. Unless the quantity names an element, that atom can be of another element from one member to the next, as the one that binds comes first. Outside metals each face has its own zero, its vacuum level, so a change of binding energy between faces includes that of their potentials, and spectra wouldn't show it as it stands. Members can differ in their site and coverage, and their own records have the known errors."], "members": [{"member": "TiCl4", "note": "2p3/2 of surface Ga bonded to 3 As, and to Cl of the species; its sort is unchecked against measurements", "r²SCAN": 0.34, "HSE06": 0.36, "PBEsol": 0.3}, {"member": "Ti(NMe2)4", "note": "2p3/2 of surface Ga bonded to 3 As, and to N of the species; its sort is unchecked against measurements", "r²SCAN": -0.07, "HSE06": -0.06, "PBEsol": -0.09}], "agreement": {"margin": 0.1, "all methods": {"on_each_member's_sign": {"agree": 1, "disagree": 0, "too_close_to_tell": 1}, "on_each_pair's_order": {"agree": 1, "disagree": 0}}, "HSE06 against r²SCAN": {"on_each_member's_sign": {"agree": 1, "disagree": 0, "too_close_to_tell": 1}, "on_each_pair's_order": {"agree": 1, "disagree": 0}, "mean_difference": 0.015, "mean_absolute_difference_as_percent_of_the_mean_size": 7.3, "mean_absolute_difference_in_changes_between_members_as_percent_of_their_mean_size": 2.4}, "PBEsol against r²SCAN": {"on_each_member's_sign": {"agree": 1, "disagree": 0, "too_close_to_tell": 1}, "on_each_pair's_order": {"agree": 1, "disagree": 0}, "mean_difference": -0.03, "mean_absolute_difference_as_percent_of_the_mean_size": 14.6, "mean_absolute_difference_in_changes_between_members_as_percent_of_their_mean_size": 4.9}}}]}